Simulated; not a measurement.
{"formula": "Na2TlSbBr6", "space_group": "R3", "property": "refractive index and optical absorption", "method": {"name": "r²SCAN with spin–orbit coupling, by independent particles, with the shift that would give HSE06's gap without the coupling, and without excitons, local fields or phonons", "program": "dft", "known_error": "In our tests it missed 15 measured gaps of compounds of Tl, Pb or Bi by 0.4 eV on average, mostly too low, and eight refractive indices were 4% too high."}, "notes": ["Each transition is smeared by 0.1 eV, which limits how well an onset is placed.", "In our tests on five halides of Tl or Pb, HSE06's gap with the coupling was 0.4 to 1.0 eV narrower than the measured one.", "The remaining notes are on the crystal's structure and ground state.", "Without spin–orbit coupling, the gap in r²SCAN+rVV10 of a halide of Tl or Pb is typically about 10% too narrow.", "With spin–orbit coupling a gap in r²SCAN+rVV10 is usually too narrow, so it needn't be nearer the real one than the gap without."], "structure": {"cell": {"a": 7.452, "c": 20.242}, "sites": [["Na", "3a", 0, 0, 0], ["Na", "3a", 0, 0, 0.4799], ["Tl", "3a", 0, 0, 0.1918], ["Sb", "3a", 0, 0, 0.672], ["Br", "9b", 0.0012, 0.3439, 0.4134], ["Br", "9b", 0.0198, 0.6112, 0.2523]], "relaxed_in": "r²SCAN+rVV10", "starting_structure": "a calculated one from the Alexandria database"}, "values": {"refractive_index_at_long_wavelengths": 2.1, "electronic_permittivity": 4.4, "refractive_index_at_589_nm": 2.24, "refractive_index_at_589_nm_by_polarisation": {"across c": 2.25, "along c": 2.24}, "birefringence_at_long_wavelengths": 0.003, "birefringence_at_589_nm": 0.006, "abbe_number": 8.6, "onset_of_direct_absorption_at_1_per_μm_eV": 2.89, "onset_above_band_gap_eV": 0.04, "onset_of_direct_absorption_at_10_per_μm_eV": 3.34, "direct_absorption_at_589_nm_per_μm": 0, "efficiency_of_an_ideal_solar_cell_0.5_μm_thick_by_direct_absorption_percent": 5.5}, "ground_state": {"method": "r²SCAN+rVV10", "program": "dft", "energy_above_hull_meV_per_atom": 38, "magnetic_order": "none"}, "notes_on_the_results": {"notes": ["Every transition is moved up by 0.40 eV, which without the coupling would make the least direct gap 3.30 eV, as in HSE06. The coupling narrows r²SCAN's least direct gap by 0.41 eV, to 2.48 eV, which the shift makes 2.89 eV. It narrows r²SCAN's band gap by 0.37 eV, and the same change turns the 3.23 eV in HSE06 into 2.85 eV.", "The polarisations' onsets lie close together: their spread, from where one reaches 1 per μm to where all do, is 0.05 eV.", "Up to 10 eV, the mean ε₂, smoothed by 0.1 eV, has peaks of 4.7 at 4.2 eV and 6.1 at 5.3 eV.", "Sunlight (AM1.5G) offers 2.7 mA/cm² above the band gap of 2.85 eV, of which a film 500 nm thick on a mirror, with no reflection at its front, absorbs 2.4. With only the radiative loss of a perfect absorber with that gap, a film's efficiency would be 5.5%.", "Without the coupling, by the same functional and shift, absorption would reach 1 per μm at 3.30 eV, which is 0.07 eV above its band gap of 3.23 eV; the index at 589 nm would be 2.21; the Abbe number would be 10.2; a film's efficiency would be 2.2%."]}, "run_times": {"this_property": ["r²SCAN single point, 2 runs (10 atoms): 6 s (3×3×3 k-mesh) and 15 s (5×5×5 k-mesh) on 4 vCPUs (Intel Xeon).", "r²SCAN single point with band energies, 3 runs (10 atoms, 3×3×3 k-mesh): from 14 s (bands at 15 k-points) to 32 s (bands at 51 k-points) on 4 vCPUs (Intel Xeon), summing to 62 s.", "HSE06 single point with band energies (10 atoms, 3×3×3 k-mesh, bands at 4 k-points): 68 s on 16 vCPUs (Intel Xeon).", "r²SCAN+SOC single point with band energies (10 atoms, 3×3×3 k-mesh, with a search for the band edges over many further k-points): 11 s on 16 vCPUs (Intel Xeon).", "r²SCAN+SOC single point with independent-particle optics (10 atoms, 4×4×4 k-mesh, 12×12×12 k-mesh for the optics, 202 bands): 4.0 min on 16 vCPUs (Intel Xeon).", "r²SCAN single point with independent-particle optics (10 atoms, 4×4×4 k-mesh, 12×12×12 k-mesh for the optics, 101 bands): 52 s on 16 vCPUs (AMD EPYC).", "r²SCAN single point with independent-particle optics (10 atoms, 4×4×4 k-mesh, 101 bands, k·p interpolation between the k-points): 1.8 min on 4 vCPUs (Intel Xeon).", "Together these used 1.9 vCPU-hours."]}}